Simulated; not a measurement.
{"formula": "Na2NpN3", "space_group": "C2/m", "property": "relaxed structure and formation energy", "method": {"name": "r²SCAN", "program": "dft", "known_error": "On compounds of Pa to Cm in our tests, with or without rVV10, it missed over 50 measured formation enthalpies by 0.07 to 0.08 eV per atom and 147 volumes by 2.2% on average. Its competing phases and elements may have used any of our builds."}, "notes": ["A learned potential took the relaxation's first steps, and DFT finished it. No distortion of lower symmetry was looked for, except any that an order of spins or orbitals brings, so the crystal may be unstable against one.", "The values with spin–orbit coupling rest on a further run, with no atom moved. All the others leave it out. With Pa to Cm we haven't tested the coupling's effect on the formation energy against measurement, and it can differ much between functionals and between programs.", "In our tests the cohesive energies of Th to Cm missed by up to 1 eV per atom.", "A label such as Na1 counts that element's sites, in the structure's order.", "The formation energy is relative to bcc Na, α-Np and N₂ molecules.", "Our list of phases has no other structure of this formula, so none was compared.", "Neptunium has no stable isotope, so this crystal is radioactive.", "With spin–orbit coupling a gap in r²SCAN is usually too narrow, so it needn't be nearer the real one than the gap without."], "structure": {"cell": {"a": 6.031, "b": 9.969, "c": 6.012, "beta": 111.77}, "sites": [["Na", "2a", 0, 0, 0], ["Na", "2d", 0, 0.5, 0.5], ["Na", "4g", 0, 0.3427, 0], ["Np", "4h", 0, 0.1684, 0.5], ["N", "4i", 0.1815, 0, 0.6985], ["N", "8j", 0.2582, 0.1968, 0.3099]], "relaxed_in": "r²SCAN", "before_relaxation": {"source": "a calculated one from the Alexandria database", "space_group": "C2/m", "cell": {"a": 5.952, "b": 10.211, "c": 6.032, "beta": 110.4}, "sites": [["Na", "2a", 0, 0, 0], ["Na", "2d", 0, 0.5, 0.5], ["Na", "4g", 0, 0.3416, 0], ["Np", "4h", 0, 0.1674, 0.5], ["N", "4i", 0.1793, 0, 0.6942], ["N", "8j", 0.244, 0.1941, 0.3113]]}}, "values": {"formation_energy_eV_per_atom": -0.757, "energy_above_hull_meV_per_atom": 50, "cohesive_energy_eV_per_atom": 4.24, "band_gap_eV": 0.86, "gap_is_direct": false, "least_direct_gap_eV": 0.97, "density_g_per_cm3": 6.43, "volume_Å3_per_atom": 13.99, "magnetic_order": "none", "formation_energy_with_spin_orbit_eV_per_atom": -0.807, "band_gap_with_spin_orbit_eV": 0.59, "least_direct_gap_with_spin_orbit_eV": 0.67, "dimensions_of_bonding": 3, "is_polar": false, "nearest_neighbours_Å": {"Np–N": 2.0, "Na–N": 2.42}, "neighbours": {"Na1": "6 N (2 at 2.44 and 4 at 2.76 Å, the nearest two 180° apart) [NaN₆ octahedron, uneven bonds, angles 78 to 102°]", "Na2": "6 N (4 at 2.46 and 2 at 2.61 Å)", "Na3": "6 N (2 at 2.42, 2 at 2.62 and 2 at 2.79 Å) [NaN₆ octahedron, uneven bonds, angles 74 to 106°]", "Np": "6 N (2 at 2.00, 2 at 2.11 and 2 at 2.27 Å), 9 Na at 3.31 to 3.47 Å and 3 Np (1 at 3.36 and 2 at 3.43 Å) [NpN₆ octahedron, uneven bonds, angles 73 to 97°]", "N1": "2 Np at 2.11 Å (105° apart) and 4 Na (1 at 2.44, 1 at 2.61 and 2 at 2.62 Å)", "N2": "2 Np at 2.00 and 2.27 Å and 4 Na (2 at 2.42 to 2.46 and 2 at 2.76 to 2.79 Å)"}, "shortest_distances_of_other_pairs_Å": {"Na–Na": 3.14}, "lowest_mixture_of_other_formulas": [{"formula": "NaNpN2", "space_group": "C2/m", "share_of_atoms": 0.667, "formation_energy_eV_per_atom": -1.157, "structure_is_from": "OQMD"}, {"formula": "NaN2", "space_group": "P4/mmm", "share_of_atoms": 0.25, "formation_energy_eV_per_atom": -0.142, "structure_is_from": "OQMD"}, {"formula": "Na", "share_of_atoms": 0.083}], "energy_above_that_mixture_meV_per_atom": 50}, "notes_on_the_results": {"notes": ["The hull is built from a list of measured and predicted phases of these elements, in the same method. Most of those were relaxed by a learned potential and then loosely by DFT, which in a few left the potential's cell as it was. Where a further search of such a phase's structure and magnetic order ended lower and lowers the hull, that result counts.", "Through their 6 N, Na1 and Na3 each share edges with 8 Na and 4 Np, and corners with 2 Na (Na–N–Na 160 to 162°) and 4 Np. Through its 6 N, Na2 shares edges with 6 Na and 6 Np, and corners with 6 Na (Na–N–Na 160 to 162°). Through its 6 N, Np shares edges with 9 Na and 3 Np, and corners with 6 Na.", "The relaxed crystal is itself among the listed phases, one from Alexandria.", "No moments survive from a start with parallel spins.", "The band gap is indirect, from a point near k = (0.61, 0, −0.29) to the zone-boundary point k = (0, 0, 0.5). The least direct gap lies at a point near k = (0.67, 0, −0.37). Here k is in the reciprocal axes of the conventional cell.", "At its size, the gap in r²SCAN is typically 20 to 40% too narrow, by our tests, and can be under half the real one."]}, "run_times": {"relaxation_and_ground_state": ["The learned potential PET-OMat, first guess at the structure, which DFT may not use (12 atoms): 9 s on 4 vCPUs (Intel Xeon).", "r²SCAN single point, 4 runs (12 atoms): from 15 s (64 k-points) to 66 s (256 k-points) on 4 vCPUs, summing to 2.5 min.", "r²SCAN single point (12 atoms, 63 k-points, spin-polarised): 38 s on 16 vCPUs (AMD EPYC).", "r²SCAN relaxation (12 atoms, 96 k-points, 11 steps): 38 s on 16 vCPUs (AMD EPYC).", "r²SCAN single point with band energies (12 atoms, 150 k-points, bands at 243 k-points): 20 s on 16 vCPUs (Intel Xeon).", "r²SCAN single point with band energies, 2 runs (12 atoms, 150 k-points): 27 s (bands at 10 k-points) and 30 s (bands at 26 k-points) on 4 vCPUs (AMD EPYC).", "r²SCAN+SOC single point with band energies, 2 runs (12 atoms, 64 k-points): 33 s (bands at 13 k-points) and 2.1 min (with a search for the band edges over many further k-points) on 16 vCPUs (AMD EPYC).", "Together these used 83 vCPU-minutes."]}}